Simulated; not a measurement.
{"formula": "Ga4SnSb2Se", "space_group": "I-42m", "property": "point defect", "of": {"defect": "C on Sb's site"}, "method": {"name": "DD-RSH-CAM supercell at one k-point, with the atoms held where r²SCAN+rVV10 left them after a search in PBEsol, and corrected for its size", "program": "VASP 6.6.1, with our DFT code for the band gap and the permittivities, and pydefect 0.10.1 for the correction", "known_error": "Four deep acceptors' levels were 0.4 to 1.2 eV deeper than measured."}, "notes": ["Those differ slightly, which adds to the error of any difference between the runs, and can by itself fail a check.", "Charges from +1 to −1 were calculated, in a supercell of 48 atoms whose images lie 11.3 Å apart. There, at one mean-value k-point, away from Γ, VASP relaxed eight defect structures with PBEsol, and then, with r²SCAN+rVV10, the best at each charge that the defect held. A relaxation stops, often at its first step in the second functional, once it is predicted to gain under 4 meV more in the first or 8 meV in the second, and that gain is counted. One that runs out of steps may have up to 50 meV left. The size correction (after Kumagai and Oba) uses a static permittivity of 16.0 to 17.5 by axis, from our DFT code's perturbation theory with r²SCAN. That functional gives this crystal a direct gap of only 0.35 eV, so the permittivity is a rough one, from a coarse k-mesh that avoids the points of high symmetry.", "Only the nearest neighbours are listed, so longer bonds may be left out.", "A shallow level's depth isn't the hybrid's own, since the model takes its mass and permittivity from the study in r²SCAN.", "The remaining notes are on the crystal's structure and ground state.", "The ground state's two gaps alone don't show whether spin–orbit coupling has inverted the bands.", "With spin–orbit coupling a gap in r²SCAN+rVV10 is usually too narrow, unless the bands are inverted, so it needn't be nearer the real one than the gap without."], "caution": "Some of these results are doubtful; see the notes after them.", "values": {"host_band_gap_eV": 0.75, "stable_charges": [0, -1], "transition_levels": [{"charges": "0/-1", "above_valence_band_eV": 0.02, "below_conduction_band_eV": 0.73, "kind": "shallow acceptor"}]}, "structure": {"cell": {"a": 6.032, "c": 12.081}, "sites": [["Ga", "8i", 0.2473, 0.2473, 0.3778], ["Sn", "2a", 0, 0, 0], ["Sb", "4d", 0, 0.5, 0.25], ["Se", "2b", 0, 0, 0.5]], "relaxed_in": "r²SCAN+rVV10", "starting_structure": "a calculated one from the Alexandria database"}, "ground_state": {"method": "r²SCAN+rVV10", "program": "our DFT code", "energy_above_hull_meV_per_atom": 47, "magnetic_order": "none"}, "notes_on_the_results": {"notes": ["VASP then ran DD-RSH-CAM on two of the defect's structures and on the perfect cell, with the atoms held. Those are the states that were stable in r²SCAN or might become so, and the hybrid hasn't tested any other charge. The valence-band top is the perfect cell's highest level, moved by r²SCAN's step from its k-point to the true top, and the gap of 0.7 eV is DD-RSH-CAM's by our DFT code. These values leave out spin–orbit coupling, which narrows the ground state's gap by 0.12 eV. DD-RSH-CAM's share of exact exchange falls from 100% at short range to 6% at long range, which is the inverse of the crystal's electronic permittivity, and is half way between at 0.4 Å.", "As the Fermi level rises through the gap, the defect's charge goes from 0 to −1. (0/−1) is shallow: no deeper state of its hole was found, and a hydrogen-like model with a calculated band mass of 0.38 free-electron masses binds it by roughly 0.019 eV. No positive state was found to be stable in the gap.", "Counting from the valence-band top, the study from r²SCAN+rVV10's energies, in HSE06's gap of 0.7 eV, has (0/−1) shallow, about 0.019 eV from the valence-band top by a hydrogen-like model.", "At a charge of −1, it has 4 Ga at 2.05 Å, where Sb had 4 Ga at 2.63 Å.", "In DD-RSH-CAM some of the charge is in a band at a charge of 0, so that state is left out.", "These further numbers aren't settled. A state at a charge of 0 isn't counted, since some of the charge is in a band. If it is counted, then by DD-RSH-CAM's own states, at 0 and −1, (0/−1) lies 0.03 eV inside the valence band. The energy of so spread a hole depends on the cell. At its one k-point, the perfect crystal's highest filled level lies 0.34 eV below the valence-band top, and the hole gains up to 0.12 eV by exchange with itself.", "The remaining notes are on the crystal's structure and ground state.", "In r²SCAN+rVV10, a gap as narrow as this crystal's is often half the real one, or less."]}, "run_times": {"this_property": ["Our DFT code, r²SCAN DFPT permittivity and Born charges with their ground state (8 atoms, 200 k-points, further k-points of its own for the field's response): 15 min on 4 vCPUs (AMD EPYC 7R43).", "Our DFT code, RPA@r²SCAN dielectric matrix at one q-point with its ground state (8 atoms, 4 k-points, 917 empty bands, 150 eV screening cutoff): 17 s on 16 vCPUs (AMD EPYC).", "Our DFT code, DD-RSH-CAM single point (8 atoms, 75 k-points): 34 s on 16 vCPUs (AMD EPYC).", "Our DFT code, DD-RSH-CAM's screened stand-in single point with band energies (8 atoms, 75 k-points, bands at 2 k-points): 46 s on 16 vCPUs (AMD EPYC).", "Our DFT code, r²SCAN single point, 2 runs (8 atoms): 7 s (75 k-points) and 12 s (200 k-points) on 4 vCPUs (AMD EPYC).", "Our DFT code, r²SCAN single point with band energies, 4 runs (8 atoms, 5×5×5 k-mesh): from 6 s (bands at 4 k-points) to 19 s (bands at 70 k-points) on 4 vCPUs, summing to 44 s.", "Our DFT code, HSE06 single point with band energies (8 atoms, 75 k-points, bands at 2 k-points): 41 s on 16 vCPUs (AMD EPYC).", "Our DFT code, r²SCAN DFPT permittivity and Born charges with their ground state (8 atoms, 75 k-points): 9.6 min on 4 vCPUs (AMD EPYC 9R45).", "Our DFT code, r²SCAN DFPT Γ-point phonons with their ground state (8 atoms, 75 k-points): 12 min on 16 vCPUs (AMD EPYC).", "pydefect, finite-size charge corrections, 8 runs: 2 to 3 s each on 4 vCPUs, summing to 18 s.", "Its runs, timed or not, include those on the perfect crystal, and the semilocal search for the defect's structures."]}}